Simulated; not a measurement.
{"material": "amorphous SiO₂/largely crystalline HfO₂ with an oxide layer of 50% Sn and 50% W, at 10.9×10¹⁴ cations/cm²", "family": "thinner and thicker dipole layers between amorphous silica and largely crystalline hafnia", "design": {"dopant": "W", "codopant": "Sn", "share": 50, "cations": 12}, "added_cations_1e14_per_cm2": {"Sn": 5.44, "W": 5.44}, "method": "Learned potentials made this structure. NEP89 quenched the two films, and PET-MAD relaxed them, and then, with every mass set to 25 u, melted the middle of the stack at 5000 K, held it at 3200 K for 4.5 ps, cooled it to 1400 K in 9 ps and then to 100 K, and relaxed it. r²SCAN at 500 eV (PAW, Γ point, dipole correction) then relaxed it for up to 12 steps, towards 0.12 eV/Å. Atoms tagged 0 stayed where the potentials put them, and those tagged 2 moved as one body. The undoped stacks' and crystalline oxides' values were calculated beforehand in the DFT code, with the same PAW files. A threshold shift is the vacuum step of a blank, which is the same stack with a layer of HfO₂, less this stack's. The blank's layer has as many cations as this one. What HSE06 adds to the blank is taken from a blank with eight. No cell was tested for whether bonds still join the silica to the hafnia.", "check_against_measurements": "At this dose the method failed its check. With La, Al and Y, mean shifts from the blank were 0.37 V off, where predicting no shift gives 0.29, though the three came out in the measured order. From the stack with no layer, which wasn't the check's zero, they were 0.20 V off. The measured values were interpolated or scaled from other doses, and the other elements and quantities are unchecked at this one. No measured shift was compared for Sn. No measured shift was compared for W.", "limits": "There is no silicon channel, gate metal or fixed charge, and the layer was put at the interface by hand. The potentials have no explicit long-range electrostatics. PET-MAD's energies favour large dipoles more than r²SCAN's do, so it probably exaggerates differences between layers. The slab's free faces can set its gap. The melt's height is fixed by an assumed volume for each oxide, which the added thickness mostly repeats.", "note": "This is one small glass. Its step scatters from glass to glass by 0.6 to 1.2 V, depending on the layer, so only the mean of many is a prediction. A state's shares are as the DFT code divides it among the atoms, and another division would give other shares.", "zero_of_the_shifts": "The blank only adds HfO₂ to HfO₂, which should shift nothing, yet its vacuum step lies 0.41 ± 0.05 V from that of the stack with no layer, for an unknown cause. So the zero of these shifts is unsure by about that much, and those from the blank were mostly more negative than the measured ones.", "threshold_shift_of_all_cells_V": {"mean": -0.424, "standard_error": 0.084, "cells": 115, "mean_from_the_stack_with_no_layer": -0.031}, "r2SCAN": {"vacuum_step_hafnia_less_silica_eV": -0.105, "slab_gap_eV": 2.198, "highest_filled_state_shares": {"O": 0.95, "Si": 0.0, "Hf": 0.05, "W": 0.0, "Sn": 0.0}, "lowest_empty_state_shares": {"O": 0.54, "Si": 0.02, "Hf": 0.01, "W": 0.12, "Sn": 0.31}, "threshold_shift_V": -2.173, "largest_force_left_eV_per_angstrom": 0.082, "dopants": {"Sn": {"effective_coordination_number": 4.75, "oxygen_bond_angstrom": 2.008, "share_of_its_oxygens_on_Si": 0.22, "share_of_its_oxygens_on_Hf": 0.41}, "W": {"effective_coordination_number": 4.25, "oxygen_bond_angstrom": 1.825, "share_of_its_oxygens_on_Si": 0.04, "share_of_its_oxygens_on_Hf": 0.41}}, "Si_O_Si_bridges": 44, "oxygens_on_one_Si": 8, "O_O_bonds": 0}, "structure_from_the_learned_potentials": {"cell_angstrom": [10.5, 10.5, 32.0], "elements": "O O O Si O O Si O O Si Si Si O O Si Si O Si O Si O Si Si Si O O Si O Si O O O Si Si O O Si O O Si O O Si O O O O O O O O O O Si O Si Si O O Si O O O O O O O O Si O O O O Hf Hf O O O O O O O O Hf Hf O O Hf O O O Hf O O O O Hf Hf O O O O Hf O Hf O O O Hf O Hf Hf O O O O O Hf Hf Hf O O O Hf Hf O O Hf O Hf O O O Hf O Hf O O O O Hf O Hf O O O O O W Sn W O W O O O O Sn Sn O O O O O W O O W O O O O O O Sn O O O O O Sn Sn W O O O", "tags": "011011110011110001000010000011011101011110111101000011001110011110001010212112212221211212111111112222111222212212111221122122111222221121122211111111111111111111111111111111111111111111", "positions_angstrom": [[9.99, 1.163, 5.412], [8.754, 3.535, 14.479], [4.619, 8.654, 13.454], [6.334, 0.602, 7.202], [10.226, 8.402, 9.422], [7.755, 5.043, 12.524], [8.883, 3.951, 12.948], [10.367, 9.082, 12.156], [8.33, 4.993, 7.904], [7.31, 4.896, 9.169], [0.076, 1.912, 9.346], [4.454, 8.774, 9.895], [9.144, 1.341, 9.823], [0.136, 3.28, 10.196], [10.016, 8.405, 7.793], [2.273, 7.023, 7.022], [2.165, 5.665, 6.124], [7.581, 6.391, 11.643], [5.89, 4.426, 8.488], [10.462, 2.546, 6.201], [2.137, 4.033, 8.193], [7.879, 7.685, 5.979], [3.575, 3.316, 11.129], [8.198, 4.75, 6.288], [9.816, 9.944, 7.292], [5.176, 10.099, 6.65], [4.969, 8.501, 6.872], [7.59, 0.715, 6.183], [8.134, 2.249, 10.715], [7.05, 6.138, 10.122], [8.616, 7.689, 7.416], [4.556, 3.192, 12.421], [0.802, 4.204, 11.319], [9.485, 8.535, 10.862], [2.608, 6.528, 8.547], [7.824, 3.668, 10.06], [9.007, 10.452, 5.967], [3.641, 1.972, 10.222], [3.735, 4.617, 10.19], [6.952, 10.343, 10.164], [5.624, 9.596, 10.631], [3.49, 7.952, 6.427], [4.827, 7.409, 12.441], [9.011, 7.085, 11.407], [6.843, 1.31, 10.824], [5.835, 9.539, 15.677], [8.546, 9.016, 5.215], [10.334, 4.561, 12.542], [6.987, 0.029, 8.567], [0.841, 7.789, 7.071], [8.214, 6.169, 5.445], [1.482, 3.083, 5.84], [4.12, 7.628, 10.986], [4.364, 9.048, 15.029], [6.249, 7.796, 6.134], [5.566, 3.624, 7.089], [2.456, 5.168, 9.343], [6.444, 7.276, 12.344], [1.253, 0.921, 9.814], [2.477, 4.132, 6.608], [10.492, 2.224, 7.784], [4.67, 10.454, 18.182], [8.185, 9.464, 10.701], [3.221, 9.818, 9.727], [4.125, 6.074, 12.994], [5.664, 2.043, 7.402], [4.088, 3.887, 6.461], [4.992, 8.235, 8.461], [2.701, 0.652, 10.491], [6.736, 4.058, 6.041], [1.301, 5.472, 10.448], [9.41, 3.754, 5.858], [3.527, 0.415, 24.771], [6.921, 5.727, 20.273], [2.114, 5.672, 25.256], [7.622, 5.568, 23.211], [4.5, 9.09, 22.39], [8.735, 2.173, 26.736], [8.737, 9.169, 26.737], [2.42, 5.822, 23.129], [0.999, 0.422, 24.971], [6.25, 3.924, 24.971], [0.678, 9.173, 26.783], [3.668, 0.374, 22.46], [10.031, 0.422, 26.363], [1.729, 2.482, 19.27], [10.159, 7.583, 21.976], [2.116, 9.172, 25.256], [1.428, 8.171, 17.346], [8.736, 5.674, 26.738], [10.478, 5.241, 18.977], [7.588, 3.859, 15.965], [1.878, 7.51, 20.958], [5.588, 1.156, 22.679], [7.07, 7.505, 21.036], [4.452, 3.756, 21.762], [0.438, 5.882, 20.896], [2.943, 1.002, 19.121], [8.779, 7.416, 24.779], [3.485, 9.17, 26.729], [8.779, 0.417, 24.78], [0.677, 2.173, 26.784], [10.423, 3.001, 18.565], [7.487, 10.334, 18.316], [8.972, 0.528, 19.771], [6.251, 0.424, 24.971], [3.526, 3.919, 24.773], [0.998, 3.922, 24.968], [4.779, 7.422, 26.358], [1.849, 0.104, 17.625], [7.367, 9.173, 25.264], [2.114, 2.173, 25.256], [0.313, 4.314, 22.182], [5.925, 2.172, 26.784], [9.474, 2.393, 20.192], [2.116, 3.435, 11.884], [7.215, 0.86, 20.744], [4.778, 0.421, 26.356], [10.031, 3.921, 26.362], [8.782, 4.016, 22.512], [9.479, 10.357, 21.677], [1.0, 7.421, 24.97], [6.252, 7.424, 24.973], [2.683, 3.916, 22.449], [4.779, 3.922, 26.357], [5.926, 5.672, 26.785], [2.012, 9.229, 23.088], [7.636, 0.411, 22.638], [7.426, 9.052, 23.212], [7.366, 2.173, 25.263], [3.484, 2.17, 26.727], [3.486, 5.673, 26.728], [0.679, 5.671, 26.783], [10.031, 7.421, 26.362], [9.446, 7.831, 17.541], [8.283, 7.352, 22.549], [3.528, 7.418, 24.772], [2.384, 2.043, 23.066], [5.313, 4.986, 19.126], [8.776, 3.92, 24.78], [7.366, 5.673, 25.265], [5.925, 9.174, 26.784], [0.782, 9.231, 21.435], [2.233, 10.454, 20.741], [3.478, 7.126, 18.641], [8.72, 10.321, 13.9], [10.269, 9.739, 15.82], [2.684, 0.51, 12.116], [9.329, 6.077, 17.447], [2.023, 6.893, 15.903], [2.755, 3.487, 16.619], [3.326, 2.794, 14.734], [6.145, 0.818, 17.736], [8.876, 3.77, 17.47], [6.196, 2.224, 18.77], [8.888, 5.617, 21.118], [8.694, 2.538, 12.189], [5.809, 2.425, 21.088], [3.331, 7.534, 22.519], [7.901, 6.025, 18.658], [7.183, 3.837, 21.098], [4.23, 1.346, 20.593], [2.889, 5.091, 15.38], [6.864, 1.6, 16.099], [10.047, 8.88, 14.024], [5.743, 1.025, 13.341], [9.942, 0.99, 18.009], [0.387, 9.612, 17.551], [2.895, 4.679, 17.929], [10.406, 9.424, 19.41], [1.106, 7.983, 14.437], [5.766, 4.259, 15.304], [2.302, 4.896, 20.538], [8.161, 5.793, 16.068], [4.342, 4.462, 14.029], [4.507, 6.459, 21.13], [0.399, 5.851, 16.415], [7.947, 2.291, 23.15], [8.932, 7.63, 14.181], [3.409, 10.363, 14.973], [6.975, 0.231, 14.57], [3.809, 1.2, 13.579], [3.742, 5.748, 19.61], [1.094, 2.965, 16.665], [3.777, 2.21, 17.333], [3.78, 7.778, 15.802]]}, "structure_after_r2SCAN": {"cell_angstrom": [10.5, 10.5, 32.0], "elements": "O O O Si O O Si O O Si Si Si O O Si Si O Si O Si O Si Si Si O O Si O Si O O O Si Si O O Si O O Si O O Si O O O O O O O O O O Si O Si Si O O Si O O O O O O O O Si O O O O Hf Hf O O O O O O O O Hf Hf O O Hf O O O Hf O O O O Hf Hf O O O O Hf O Hf O O O Hf O Hf Hf O O O O O Hf Hf Hf O O O Hf Hf O O Hf O Hf O O O Hf O Hf O O O O Hf O Hf O O O O O W Sn W O W O O O O Sn Sn O O O O O W O O W O O O O O O Sn O O O O O Sn Sn W O O O", "tags": "011011110011110001000010000011011101011110111101000011001110011110001010212112212221211212111111112222111222212212111221122122111222221121122211111111111111111111111111111111111111111111", "positions_angstrom": [[9.99, 1.163, 5.412], [8.762, 3.448, 14.467], [4.578, 8.587, 13.433], [6.334, 0.602, 7.202], [10.228, 8.388, 9.419], [7.789, 5.003, 12.522], [8.909, 3.906, 12.95], [10.372, 9.023, 12.162], [8.33, 4.993, 7.904], [7.31, 4.896, 9.169], [0.093, 1.901, 9.346], [4.466, 8.749, 9.908], [9.157, 1.333, 9.805], [0.172, 3.258, 10.206], [10.016, 8.405, 7.793], [2.273, 7.023, 7.022], [2.165, 5.665, 6.124], [7.582, 6.355, 11.657], [5.89, 4.426, 8.488], [10.462, 2.546, 6.201], [2.137, 4.033, 8.193], [7.879, 7.685, 5.979], [3.609, 3.298, 11.135], [8.198, 4.75, 6.288], [9.816, 9.944, 7.292], [5.176, 10.099, 6.65], [4.969, 8.501, 6.872], [7.59, 0.715, 6.183], [8.142, 2.236, 10.698], [7.03, 6.116, 10.138], [8.616, 7.689, 7.416], [4.598, 3.178, 12.412], [0.834, 4.184, 11.333], [9.488, 8.511, 10.866], [2.608, 6.528, 8.547], [7.831, 3.655, 10.039], [9.007, 10.452, 5.967], [3.652, 1.952, 10.224], [3.748, 4.595, 10.179], [6.96, 10.327, 10.166], [5.635, 9.575, 10.637], [3.49, 7.952, 6.427], [4.82, 7.335, 12.444], [9.002, 7.052, 11.376], [6.853, 1.296, 10.82], [5.805, 9.433, 15.652], [8.546, 9.016, 5.215], [10.362, 4.524, 12.558], [6.987, 0.029, 8.567], [0.841, 7.789, 7.071], [8.214, 6.169, 5.445], [1.482, 3.083, 5.84], [4.152, 7.574, 10.971], [4.33, 8.957, 15.014], [6.249, 7.796, 6.134], [5.566, 3.624, 7.089], [2.469, 5.162, 9.346], [6.443, 7.223, 12.372], [1.27, 0.9, 9.788], [2.477, 4.132, 6.608], [10.492, 2.224, 7.784], [4.591, 10.286, 18.171], [8.195, 9.45, 10.695], [3.231, 9.79, 9.742], [4.126, 5.998, 12.996], [5.664, 2.043, 7.402], [4.088, 3.887, 6.461], [4.992, 8.235, 8.461], [2.709, 0.635, 10.488], [6.736, 4.058, 6.041], [1.318, 5.457, 10.458], [9.41, 3.754, 5.858], [3.402, 0.186, 24.801], [6.874, 5.502, 20.279], [1.989, 5.442, 25.286], [7.493, 5.343, 23.23], [4.36, 8.874, 22.421], [8.61, 1.944, 26.766], [8.612, 8.94, 26.767], [2.266, 5.612, 23.145], [0.874, 0.193, 25.001], [6.125, 3.694, 25.001], [0.552, 8.943, 26.813], [3.55, 0.168, 22.501], [9.906, 0.192, 26.393], [1.665, 2.252, 19.297], [10.025, 7.395, 21.99], [1.99, 8.942, 25.287], [1.38, 8.075, 17.352], [8.611, 5.444, 26.768], [10.414, 5.052, 19.012], [7.593, 3.759, 15.952], [1.754, 7.315, 20.99], [5.466, 0.942, 22.719], [6.965, 7.268, 21.058], [4.31, 3.551, 21.742], [0.335, 5.679, 20.966], [2.866, 0.761, 19.162], [8.654, 7.187, 24.809], [3.36, 8.94, 26.759], [8.654, 0.188, 24.81], [0.552, 1.943, 26.814], [10.382, 2.823, 18.585], [7.389, 10.22, 18.322], [8.87, 0.365, 19.804], [6.126, 0.195, 25.001], [3.401, 3.69, 24.803], [0.873, 3.692, 24.998], [4.654, 7.192, 26.388], [1.74, -0.02, 17.622], [7.242, 8.943, 25.294], [1.988, 1.943, 25.286], [0.206, 4.082, 22.219], [5.8, 1.943, 26.814], [9.393, 2.221, 20.184], [2.152, 3.428, 11.895], [7.121, 0.679, 20.773], [4.653, 0.191, 26.387], [9.906, 3.692, 26.392], [8.669, 3.792, 22.567], [9.368, 10.168, 21.699], [0.875, 7.192, 25.0], [6.127, 7.194, 25.003], [2.55, 3.694, 22.484], [4.654, 3.692, 26.387], [5.8, 5.442, 26.815], [1.872, 9.02, 23.116], [7.524, 0.189, 22.671], [7.305, 8.83, 23.234], [7.24, 1.944, 25.293], [3.359, 1.94, 26.757], [3.361, 5.444, 26.758], [0.554, 5.441, 26.813], [9.906, 7.192, 26.392], [9.403, 7.668, 17.607], [8.159, 7.132, 22.593], [3.403, 7.188, 24.802], [2.269, 1.819, 23.082], [5.229, 4.817, 19.174], [8.651, 3.691, 24.81], [7.241, 5.443, 25.295], [5.8, 8.945, 26.814], [0.659, 9.033, 21.464], [2.13, 10.248, 20.765], [3.348, 6.883, 18.662], [8.678, 10.213, 13.874], [10.162, 9.558, 15.834], [2.674, 0.486, 12.11], [9.314, 5.912, 17.494], [1.995, 6.8, 15.944], [2.719, 3.337, 16.626], [3.3, 2.71, 14.696], [6.042, 0.698, 17.742], [8.87, 3.594, 17.445], [6.08, 2.075, 18.806], [8.8, 5.387, 21.158], [8.726, 2.511, 12.161], [5.698, 2.223, 21.149], [3.19, 7.328, 22.565], [7.858, 5.797, 18.656], [7.078, 3.619, 21.138], [4.15, 1.12, 20.62], [2.893, 4.999, 15.432], [6.819, 1.49, 16.117], [10.025, 8.773, 14.036], [5.748, 0.962, 13.349], [9.842, 0.803, 18.007], [0.282, 9.483, 17.586], [2.835, 4.445, 17.999], [10.33, 9.266, 19.436], [1.077, 7.859, 14.438], [5.771, 4.159, 15.282], [2.181, 4.69, 20.573], [8.179, 5.666, 16.07], [4.318, 4.396, 14.053], [4.352, 6.274, 21.193], [0.407, 5.714, 16.473], [7.811, 2.075, 23.174], [8.921, 7.51, 14.141], [3.385, 10.279, 14.955], [6.962, 0.147, 14.589], [3.814, 1.117, 13.581], [3.642, 5.537, 19.672], [1.061, 2.791, 16.672], [3.737, 2.028, 17.278], [3.747, 7.687, 15.784]]}, "run_times": ["melt and quench of 2 cells with the learned potential PET-MAD, 64 runs (186 atoms): 2,515 to 9,291 s each on 4 vCPUs (AMD EPYC, Intel Xeon).", "r²SCAN relaxation, 127 runs (186 atoms): 167 to 864 s each on 16 vCPUs (AMD EPYC, Intel Xeon).", "HSE06 single point, 4 runs (186 atoms): 613 to 890 s each on 16 vCPUs (AMD EPYC)."]}